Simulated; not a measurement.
{"stack": "SiO₂ on relaxed Si₀.₇₅Ge₀.₂₅(001)", "model": "The clean cell has 212 atoms and is 11.0 × 11.0 Å in the plane. It repeats 18 Å of Si₀.₇₅Ge₀.₂₅ and 12 Å of amorphous SiO₂, with no vacuum. In the plane the Si₀.₇₅Ge₀.₂₅ has r²SCAN's lattice constant (a = 5.495 Å). The alloy is ordered, but its atoms that bond to the film's anions are all Si, and those that bear H are Ge. Its band edges are those of a 16-atom cell of another order, which in r²SCAN lay within 0.06 eV (about 10% of the gap) of the mean of six random 64-atom ones. The film is one small, fully bonded network of about 2.3 g/cm³, which stands in for the glass. The channel's atoms with one, two and three bonds to O number 5, 2 and 1 at interface 1, and 4, 3 and 2 at interface 2. The cell has the bonds of a model of SiO₂ on relaxed Si₀.₅Ge₀.₅(001). That is one of 48 networks that were annealed by switching bonds under a model of springs, with four H atoms on chosen sorts of site. The learned potential PET-MAD relaxed the lowest, and r²SCAN chose among eight for a low energy, a clean gap, a small field in the channel and a usual density. The cell was aged until 47 anneals and pushes with PET-MAD proposed nothing that r²SCAN put 0.01 eV lower. r²SCAN then relaxed its atoms and its period. A real interface has many local structures, and this is only one. The alloy's order has two planes of pure Si and two of half Ge in turn, which a trend with depth will follow.", "method": "Plane-wave PAW DFT, with waves that fade out about a cutoff of 510 eV and end at 561, the one k-point (¼, ¼, ¼) and 0.01 eV of Gaussian smearing. The meta-GGA r²SCAN and the screened hybrid HSE06 each relaxed all the atoms, at a fixed lattice. A layer's band edges are calculated apart, in the same functional on a k-mesh, and lined up by the potential at its inner atoms. They are the bulk material's, and lack a thin layer's confinement, though a monolayer's are those of the lone sheet. A crystal's have r²SCAN's shift from spin–orbit coupling, which nothing else has, and a glass's lie in the tails of its bands. The edges of Si₀.₇₅Ge₀.₂₅ are its own crystal's, with the stack's lattice, over the whole zone and with r²SCAN's shift from spin–orbit coupling. The edges of amorphous SiO₂ are the mean highest filled and lowest empty levels of 6 bulk cells of about 110 atoms, less any on an atom that lacks a bond. They lie in its bands' tails, lack spin–orbit coupling, and in HSE06 scatter by 0.03 and 0.02 eV. Learned potentials quenched those cells, which were picked from more for a low energy and a wide gap, and DFT relaxed them.", "known_errors": "Against 36 measured valence offsets at insulators, HSE06 was 0.73 eV off on average (36% of their size), mostly too low. That missed our marks, but beat predicting no change between like cases. Against 21 measured barriers for electrons, counted from either edge of the channel, HSE06 was 0.62 eV off on average (19% of their size). That missed our marks, but beat predicting no change between like cases. Laboratories differ by over 1 eV on several of these pairs, and many samples have an interlayer that these stacks lack. So small an interface with a glass has a dipole of its own: over the unstrained models of SiO₂ on Si(001), HSE06's barrier for holes runs from 3.4 to 4.1 eV, a range of 18%. G₀W₀'s edges aren't shown to be better than the hybrids'. It has no vertex terms or vibrations, its gap of Si is 1.41 eV, or 26% over the 1.12 measured at room temperature, and a start from r²SCAN made seven crystals' gaps 6 to 15% narrower.", "band_offsets": [{"at": "interface 1, relaxed Si₀.₇₅Ge₀.₂₅(001) under SiO₂", "from": "Si₀.₇₅Ge₀.₂₅", "into": "amorphous SiO₂", "barrier for holes, eV": {"HSE06": 4.16, "HISS": 4.7, "TASK": 3.94, "r²SCAN": 3.56}, "barrier for electrons, eV": {"HSE06": 2.31, "HISS": 2.57, "TASK": 3.62, "r²SCAN": 2.13}}, {"at": "interface 2, relaxed Si₀.₇₅Ge₀.₂₅(001) under SiO₂", "from": "Si₀.₇₅Ge₀.₂₅", "into": "amorphous SiO₂", "barrier for holes, eV": {"HSE06": 4.04, "HISS": 4.54, "TASK": 3.8, "r²SCAN": 3.42}, "barrier for electrons, eV": {"HSE06": 2.43, "HISS": 2.73, "TASK": 3.76, "r²SCAN": 2.28}}], "layers": [{"material": "Si₀.₇₅Ge₀.₂₅", "heights_angstrom": [0.0, 18.1], "bulk_gap_eV": {"HSE06": 1.01, "HISS": 1.27, "TASK": 0.94, "r²SCAN": 0.67}, "the edges' shifts by G₀W₀ from HSE06, in the bulk crystal, eV": {"valence": -0.55, "conduction": -0.29}, "HSE06's slope of an electron's energy along z, eV/nm, by a fit that is drawn towards zero where the sites scatter": -0.01}, {"material": "amorphous SiO₂", "heights_angstrom": [18.1, 30.3], "bulk_gap_eV": {"HSE06": 7.47, "HISS": 8.54, "TASK": 8.5, "r²SCAN": 6.36}, "HSE06's slope of an electron's energy along z, eV/nm, by a fit that is drawn towards zero where the sites scatter": 0.12}], "this_cell's_own_gap_at_its_k_point_eV": {"HSE06": 1.69, "HISS": 1.97, "TASK": 1.6, "r²SCAN": 1.29}, "structure_in_HSE06": {"lattice_angstrom": [[10.99, 0.0, 0.0], [0.0, 10.99, 0.0], [0.087, 0.645, 30.303]], "symbols": ["Si", "Si", "Ge", "Si", "Ge", "Si", "Si", "Si", "Si", "Si", "Si", "Si", "Si", "Si", "Si", "Si", "Si", "Si", "Si", "Si", "Si", "Si", "Si", "Si", "Ge", "Si", "Ge", "Si", "Ge", "Si", "Ge", "Si", "Ge", "Si", "Ge", "Si", "Ge", "Si", "Ge", "Si", "Si", "Si", "Si", "Si", "Si", "Si", "Si", "Si", "Si", "Si", "Si", "Si", "Si", "Si", "Si", "Si", "Ge", "Si", "Ge", "Si", "Ge", "Si", "Ge", "Si", "Ge", "Si", "Ge", "Si", "Ge", "Si", "Ge", "Si", "Si", "Si", "Si", "Si", "Si", "Si", "Si", "Si", "Si", "Si", "Si", "Si", "Si", "Si", "Si", "Si", "Ge", "Si", "Ge", "Si", "Ge", "Si", "Ge", "Si", "Si", "Si", "Si", "Ge", "Si", "Ge", "Si", "Si", "Si", "H", "H", "Si", "H", "O", "O", "H", "Si", "Si", "Si", "Si", "Si", "Si", "Si", "Si", "Si", "Si", "Si", "Si", "Si", "Si", "Si", "Si", "Si", "Si", "Si", "Si", "Si", "Si", "Si", "Si", "Si", "Si", "Si", "Si", "Si", "Si", "O", "O", "O", "O", "O", "O", "O", "O", "O", "O", "O", "O", "O", "O", "O", "O", "O", "O", "O", "O", "O", "O", "O", "O", "O", "O", "O", "O", "O", "O", "O", "O", "O", "O", "O", "O", "O", "O", "O", "O", "O", "O", "O", "O", "O", "O", "O", "O", "O", "O", "O", "O", "O", "O", "O", "O", "O", "O", "O", "O", "O", "O", "O", "O", "O", "O", "O", "O", "O", "O"], "positions_angstrom": [[0.95, 1.53, 0.83], [4.69, 4.71, 0.73], [1.71, 7.32, 0.56], [4.98, 10.57, -0.21], [6.6, 1.2, 0.55], [9.49, 4.37, 0.92], [6.57, 6.26, 0.75], [9.86, 10.18, 0.81], [10.83, 2.97, 2.19], [2.73, 0.4, 1.81], [0.11, 8.49, 1.95], [2.87, 5.7, 1.91], [5.59, 2.91, 1.95], [8.2, 0.21, 2.06], [5.77, 8.23, 1.74], [8.2, 5.66, 2.29], [1.44, 4.33, 3.28], [4.14, 1.61, 3.27], [1.54, 9.83, 3.25], [4.2, 7.11, 3.24], [6.92, 4.15, 3.48], [9.52, 1.56, 3.49], [6.94, 9.67, 3.28], [9.68, 7.15, 3.34], [0.06, 0.14, 4.67], [2.8, 2.97, 4.67], [0.05, 5.7, 4.68], [2.86, 8.46, 4.65], [5.5, 0.12, 4.61], [8.27, 2.91, 4.89], [5.5, 5.65, 4.69], [8.33, 8.46, 4.74], [1.43, 1.58, 6.07], [4.12, 4.3, 6.11], [1.46, 7.1, 6.07], [4.16, 9.79, 6.08], [6.87, 1.49, 6.14], [9.68, 4.32, 6.13], [6.94, 7.04, 6.08], [9.68, 9.79, 6.12], [0.05, 2.95, 7.47], [2.81, 0.17, 7.45], [0.05, 8.44, 7.48], [2.79, 5.68, 7.46], [5.5, 2.93, 7.47], [8.31, 11.14, 7.49], [5.54, 8.44, 7.44], [8.31, 5.67, 7.48], [1.43, 4.3, 8.81], [4.14, 1.57, 8.82], [1.45, 9.79, 8.82], [4.16, 7.07, 8.79], [6.93, 4.27, 8.8], [9.66, 1.57, 8.81], [6.93, 9.78, 8.81], [9.65, 7.07, 8.82], [0.05, 11.17, 10.2], [2.8, 2.95, 10.18], [11.01, 5.64, 10.18], [2.82, 8.43, 10.18], [5.54, 11.17, 10.19], [8.31, 2.94, 10.18], [5.52, 5.66, 10.16], [8.28, 8.44, 10.17], [1.46, 1.6, 11.61], [4.15, 4.3, 11.57], [1.44, 7.03, 11.58], [4.17, 9.78, 11.57], [6.95, 1.59, 11.61], [9.64, 4.27, 11.59], [6.91, 7.07, 11.58], [9.63, 9.78, 11.55], [0.04, 2.97, 13.0], [2.86, 11.18, 12.94], [10.97, 8.4, 12.88], [2.79, 5.61, 12.97], [5.55, 3.01, 12.95], [8.33, 11.15, 12.96], [5.5, 8.42, 12.97], [8.28, 5.65, 12.93], [1.44, 4.27, 14.42], [4.26, 1.6, 14.28], [1.38, 9.78, 14.13], [4.08, 7.05, 14.3], [6.88, 4.4, 14.35], [9.66, 1.59, 14.31], [6.97, 9.74, 14.27], [9.65, 6.99, 14.27], [0.08, 11.14, 15.61], [2.83, 2.83, 15.72], [0.06, 5.73, 15.79], [2.64, 8.42, 15.55], [5.68, 11.18, 15.64], [8.29, 3.01, 15.62], [5.47, 5.81, 15.78], [8.34, 8.38, 15.63], [2.02, 0.83, 16.82], [4.2, 4.23, 17.06], [0.87, 7.7, 16.96], [3.75, 10.15, 16.68], [7.11, 1.58, 17.0], [9.76, 4.13, 17.16], [6.9, 7.25, 17.12], [10.12, 9.35, 16.83], [8.73, 5.4, 18.91], [10.76, 3.07, 17.61], [3.94, 9.75, 18.14], [0.21, 6.33, -0.91], [2.72, 8.34, 0.05], [3.6, 11.59, 30.71], [5.38, 9.76, 30.74], [7.32, 1.74, -0.68], [0.36, 6.6, 19.66], [4.11, 5.89, 21.41], [3.95, 1.4, 24.62], [10.06, 10.5, 25.81], [2.9, 1.51, 19.39], [4.49, 10.46, 27.05], [6.61, 4.2, 20.73], [7.04, 5.87, 24.4], [1.17, 2.93, 28.25], [1.43, 10.84, 27.42], [6.46, 9.05, 19.64], [4.2, 8.87, 21.38], [5.12, 7.52, 26.2], [7.94, 5.43, 28.87], [10.28, 11.32, 21.69], [5.46, 2.63, 18.25], [9.44, 8.94, 23.16], [10.04, 4.79, 24.45], [10.56, 5.12, 27.38], [2.46, 11.21, 22.1], [2.36, 4.53, 19.41], [0.43, 6.65, 22.75], [3.09, 6.33, 24.25], [10.05, 9.53, 28.57], [3.15, 3.87, 26.18], [5.13, 5.09, 28.01], [6.74, 8.03, 22.36], [6.37, 3.08, 23.65], [8.83, 10.93, 19.06], [9.09, 1.85, 24.21], [7.55, 6.11, 18.08], [11.0, 1.0, 30.64], [1.35, 1.41, 27.76], [3.05, 2.47, 25.41], [9.4, 0.93, 25.5], [9.07, 5.64, 27.74], [3.89, 7.4, 25.16], [8.05, 4.71, 20.22], [7.48, 10.29, 19.67], [9.85, 9.56, 24.56], [1.75, 7.0, 23.63], [9.73, 9.78, 18.37], [2.24, 2.96, 19.38], [5.01, 9.57, 20.16], [8.55, 4.48, 30.05], [0.87, 5.1, 19.3], [6.85, 6.55, 22.95], [2.77, 5.04, 25.15], [6.69, 4.71, 28.15], [5.27, 8.7, 22.6], [10.69, 5.92, 30.46], [2.15, 3.87, 27.41], [3.16, 1.06, 20.91], [10.82, 5.2, 25.8], [5.03, 2.21, 23.74], [4.43, 4.94, 29.46], [7.84, 8.93, 23.1], [9.39, 9.85, 27.13], [6.77, 3.43, 22.13], [10.09, 7.98, 28.96], [0.66, 10.63, 26.01], [10.93, 5.17, 23.14], [10.7, 3.59, 27.95], [8.6, 5.51, 24.55], [2.91, 10.25, 27.3], [9.71, 0.7, 20.21], [6.05, 3.14, 19.66], [7.38, 6.81, 29.55], [3.0, 0.62, 23.56], [1.09, 7.59, 18.61], [4.33, 1.5, 18.65], [10.13, 7.51, 23.13], [3.8, 7.38, 20.89], [6.98, 7.98, 20.75], [4.64, 11.43, 25.74], [2.97, 4.93, 20.84], [3.27, 5.06, 18.18], [0.74, 6.91, 21.19], [5.06, 11.08, 28.45], [7.52, 2.15, 24.26], [5.53, 5.39, 20.86], [4.87, 6.61, 27.52], [1.84, 0.69, 18.48], [9.98, 9.75, 21.89], [4.03, 5.84, 23.02], [0.88, 0.5, 21.93], [6.48, 6.93, 25.5], [0.62, 10.01, 28.54], [6.32, 8.38, 18.17], [4.59, 4.08, 26.87], [2.88, 9.67, 21.84], [9.92, 3.2, 24.38], [9.49, 1.17, 22.81], [6.22, 4.48, 24.46], [9.24, 10.31, 29.73], [1.54, 2.99, 29.81], [9.75, 6.56, 19.44], [5.22, 9.06, 26.68], [0.66, 6.12, 28.06], [8.34, 0.97, 17.92]]}, "run_times": ["r²SCAN relaxation (212 atoms): 55 s on 16 vCPUs (AMD EPYC).", "r²SCAN single point with a search for lower states in the DFT code (212 atoms): 92 s on 16 vCPUs (AMD EPYC).", "HSE06 relaxation (212 atoms): 258 s on 16 vCPUs (AMD EPYC).", "HSE06 single point with a search for lower states in the DFT code (212 atoms): 30 s on one H200.", "HISS single point with a search for lower states in the DFT code (212 atoms): 56 s on one H200.", "TASK single point with a search for lower states in the DFT code (212 atoms): 88 s on 16 vCPUs (AMD EPYC)."]}